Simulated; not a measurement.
{"material": "amorphous Zr₃₈Nb₃₃Hf₂₉ oxide", "nominal_atomic_percent": {"Hf": 9.16, "Nb": 10.43, "O": 68.4, "Zr": 12.01}, "how_its_cells_were_made": "The learned potential PET-MAD-S 1.6 cooled 6 melts of about 99 atoms (starting temperature 4200 to 4500 K) at 93 to 99 K/ps, with its pressure corrected to DFT's, to 45% of their starting temperature, and then to 300 K in a few ps. VASP, in r²SCAN+rVV10 without spin, then relaxed each glass's atoms and volume at 0 K. Springs kept the hot anions from pairing. So fast a quench leaves more disorder than a real glass has, and the composition may really crystallise or unmix.", "cell": "Number 3 of 6. One cell's values scatter about the glass's.", "atoms_in_the_cell": {"Hf": 9, "Nb": 10, "O": 67, "Zr": 12}, "structure": {"method": "A learned potential's quench, last relaxed in r²SCAN+rVV10 by our DFT code.", "cubic_cell_side_angstrom": 10.811, "positions_angstrom": {"Hf": [[9.71, 5.19, 4.14], [6.39, 1.93, 9.5], [8.22, 4.81, 8.41], [1.27, 10.75, 6.92], [3.26, 7.6, 5.7], [7.01, 1.25, 2.12], [3.68, 0.03, 8.91], [4.32, 2.24, 6.34], [10.52, 2.09, 5.16]], "Nb": [[7.06, 9.81, 10.37], [5.9, 9.91, 4.74], [2.25, 6.57, 2.03], [2.94, 3.33, 9.38], [3.45, 0.66, 1.44], [10.75, 1.41, 1.78], [2.01, 4.39, 4.36], [9.81, 8.51, 1.75], [7.64, 4.41, 0.79], [0.01, 2.11, 8.93]], "O": [[3.05, 7.2, 0.38], [5.17, 7.18, 6.29], [10.03, 9.21, 3.85], [6.72, 2.63, 3.53], [6.93, 8.35, 3.95], [5.87, 8.4, 10.34], [0.77, 5.56, 3.35], [10.36, 1.94, 10.8], [9.1, 4.77, 10.39], [1.92, 9.68, 8.54], [4.11, 8.94, 7.92], [6.06, 2.19, 7.5], [4.74, 1.95, 2.06], [9.0, 1.24, 2.48], [0.83, 7.4, 9.31], [3.25, 2.87, 4.54], [1.95, 1.54, 9.17], [2.95, 5.55, 5.36], [2.0, 1.68, 1.15], [3.46, 10.21, 0.0], [8.97, 3.35, 4.66], [0.68, 1.98, 6.9], [9.95, 5.91, 8.15], [0.91, 8.05, 2.09], [2.24, 6.95, 7.36], [4.34, 1.92, 9.8], [7.1, 6.32, 0.59], [1.6, 8.92, 5.83], [8.31, 9.57, 1.02], [0.42, 4.09, 5.36], [6.13, 0.44, 0.41], [2.6, 7.63, 3.75], [6.09, 10.54, 3.01], [7.12, 6.4, 7.72], [7.94, 6.15, 4.84], [7.43, 2.52, 0.56], [3.68, 4.57, 10.49], [7.61, 4.15, 6.65], [5.71, 10.64, 8.83], [5.02, 7.15, 1.96], [7.81, 8.93, 8.76], [7.28, 9.44, 6.17], [9.36, 3.05, 8.33], [5.64, 5.56, 3.92], [1.16, 5.53, 0.92], [9.85, 7.37, 0.36], [0.21, 10.39, 1.86], [0.74, 0.32, 4.92], [5.46, 3.68, 5.41], [10.44, 0.26, 8.29], [5.76, 4.52, 1.51], [6.72, 4.07, 9.57], [3.19, 0.68, 6.94], [2.84, 10.5, 2.87], [3.16, 4.91, 2.72], [10.27, 6.74, 5.46], [5.73, 0.92, 5.38], [1.04, 3.93, 9.35], [8.78, 1.08, 6.01], [9.0, 7.21, 2.89], [0.49, 2.52, 3.23], [9.83, 8.97, 6.8], [3.52, 3.57, 7.65], [8.01, 0.63, 9.33], [4.6, 6.7, 9.04], [4.23, 9.33, 5.01], [8.48, 4.76, 2.42]], "Zr": [[8.58, 10.47, 7.6], [4.92, 3.69, 3.26], [8.78, 8.18, 4.99], [5.94, 8.03, 8.16], [7.31, 2.46, 5.55], [0.22, 7.37, 7.25], [6.78, 6.69, 2.73], [5.02, 6.19, 0.2], [2.81, 7.86, 9.15], [1.33, 9.42, 3.75], [6.29, 5.55, 5.88], [0.03, 5.78, 10.15]]}}, "density": {"method": "The volume that VASP's r²SCAN+rVV10 gave after the learned potential's quench.", "known_error": "It was 4% from the measured density (root mean square) in 45 oxide glasses and dense films.", "g_per_cm3": 6.18}, "thermal_conductivity": {"method": "Calculated by the harmonic theory of Allen and Feldman, in r²SCAN+rVV10 without spin, by our plane-wave PAW DFT code. That relaxed the cell's atoms again at its volume, to 0.003 eV/Å, and found its force constants by perturbation theory, at 500 eV and Γ. They were interpolated to 4×4×4 wavevectors, with the long-ranged forces of the Born charges. A mode's diffusivity sums its couplings to the others by the heat flux, and we gave that sum's delta function a Gaussian's standard deviation of 1.2 meV, which is four spacings of the lower half of the modes. The modes have Bose–Einstein statistics, and the structure is frozen at every temperature. Anharmonicity, the long free paths of sound waves, any electrons' heat and a film's interfaces are left out.", "known_error": "It usually reads low, and it failed its check on films. For about 55 bulk oxide glasses at room temperature, it gave a median 0.8 of the measured value, and 0.65 to 1.1 for eight in ten. About a quarter of those were measured as diffusivities, which we multiplied by our own heat capacities. For 19 oxide and nitride films the median was 0.8 too, but that range was 0.5 to 1.6, and it predicted the changes between one laboratory's films no better than assuming none. In–Zn and In–Ga–Zn oxides read 0.45 to 0.75, and no oxide of Hf or Zr could be checked. Other temperatures are nearly unchecked, and the cold values can be much lower still, as Si₃N₄'s was at 100 K.", "cautions": ["Some of these results are doubtful; see the notes after them."], "at_300_k_w_per_m_k": 0.904, "along_x_y_and_z_at_300_k_w_per_m_k": [0.959, 0.852, 0.9], "by_temperature_w_per_m_k": {"100 K": 0.438, "150 K": 0.614, "200 K": 0.743, "250 K": 0.836, "300 K": 0.904, "400 K": 0.989, "500 K": 1.04, "600 K": 1.07}, "notes_on_the_results": {"cautions": ["In this cell, some interpolated modes away from Γ are imaginary, and are left out.", "In this cell, halving or doubling the Gaussian changes the value at 100 K by 15%."]}}, "dielectric_response": {"method": "Perturbation theory in r²SCAN+rVV10 by our DFT code, on a shifted 2×2×2 mesh, with the ions' part from the harmonic modes at Γ. One soft mode can dominate that part in a cell.", "known_error": "These weren't themselves checked against measurements. In 356 oxide cells both constants were a median 2% above those of a method in VASP, whose static constant erred by about 25% against measured oxides. That one was 1.6 to 1.8 times too high for five of nine films with much La or Zr, and only 0.4 to 0.6 of the four highest measured constants, those of Nb₂O₅, SrTa₂O₆, LaLuO₃ and a bismuth borate.", "electronic_dielectric_constant": 4.64, "static_dielectric_constant": 22.1, "mean_born_charges_e": {"Hf": 5.35, "Nb": 5.9, "O": -2.55, "Zr": 5.29}}, "run_times": ["r²SCAN+rVV10 relaxation, perturbation theory with a field and Allen–Feldman sums in our DFT code (98 atoms): 566 s on 16 vCPUs (AMD EPYC)."]}